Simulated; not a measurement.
{"material": "amorphous Hf₀.₉Al₀.₁O₁.₉₅ on 4H-SiC", "family": "amorphous insulators on GaN and silicon carbide", "design": {"channel": "4H-SiC", "host": "Hf", "guest": "Al", "share": 0.1, "nitrogen": 0}, "what": "one periodic stack of amorphous Hf₀.₉Al₀.₁O₁.₉₅ and 4H-SiC(0001), with two interfaces", "formula": "Al4Hf31C120H24O80Si120", "method": "Quenched from the melt with the learned potential PET-MAD, and partly relaxed in r²SCAN with the channel's inner planes held. The barriers use this stack's line-up, HSE06 edges for the channel, and dielectric-dependent PBE0 edges for the vibrating glass. The channel is two mirrored halves, whose backs are capped with hydrogen and face each other across a gap.", "check_against_measurements": {"summary": "Barriers for holes were compared with 18 photoemission values from three groups, mostly of simple oxides on GaN. A change of insulator within one group's values was 0.63 eV off, against 1.03 eV for predicting no change, but among the metal oxides alone it was hardly better than predicting no change. Barriers for electrons failed the same check (1.6 eV off, no better than no change), and oxynitrides, the interface's own dipole and the other properties are unchecked.", "properties": {"barrier for holes": {"bar": "missed, with an error in a change of 0.63 eV, where 0.5 was allowed and predicting no change gives 1.03", "least_change_taken_as_resolved": "0.65 eV"}}, "failed": {"barrier for electrons": "an error in a change of 1.63 eV, against a bar of 0.50 and 1.60 for predicting no change"}}, "known_limit": "Against 12 measured cases on GaN and SiC, ten of this method's conduction edges were within about 0.8 eV, as often high as low. MgO's was about 3 eV too low, and that of an oxide of Al and Ti 1.5 eV too high. So a change in the barrier for electrons between insulators was no better than predicting none.", "caveats": ["By our own rule, a cell is partly crystallised if its cations' strongest Bragg peak is over half a perfect crystal's. Glassy ones have 0.15 to 0.4 of it, and some lie between.", "The hybrid's gaps of these glasses can miss those of real films by about 2 eV either way. Silica's is 9.9 eV against a measured 8.9 (Afanas'ev and Stesmans, 2000), and MgO's barriers on GaN are 2.3 eV for holes and 0.1 for electrons, against a measured 1.2 and 2.8 (Supardan and colleagues, 2019)."], "against_photoemission": "This very pair wasn't compared. In the check's HfO₂ on 4H-SiC, the insulator's conduction edge over the channel's valence edge is 0.23 eV above one group's measured value, and the barrier for holes is 0.57 eV above one group's measured value. This design may miss by another amount.", "quench_ps": 14.1, "partly_crystallised": false, "strongest_bragg_peak_of_the_cations": 0.286, "barriers_ev": {"electrons": 0.619, "holes": 2.314}, "r2scan_gap_at_one_k_point_ev": 2.976, "largest_force_left_ev_angstrom": 0.338, "structure_from_learned_potential": {"lattice_angstrom": [[9.228, 5.328, 0.0], [-9.228, 5.328, 0.0], [0.0, 0.0, 46.197]], "sites_fractional": [["Si", 0.0001, 0.5031, 0.5928], ["Si", 0.1694, 0.8393, 0.5932], ["Si", 0.0027, 0.0046, 0.5939], ["Si", 0.1648, 0.3356, 0.5935], ["Si", 0.333, 0.6671, 0.5921], ["Si", 0.3335, 0.1698, 0.5934], ["Si", 0.5003, 0.5054, 0.5939], ["Si", 0.666, 0.8406, 0.5944], ["Si", 0.4986, 0.0031, 0.5926], ["Si", 0.6674, 0.3436, 0.5949], ["Si", 0.8341, 0.6718, 0.592], ["Si", 0.833, 0.1713, 0.5943], ["C", 0.1671, 0.6711, 0.5798], ["C", 0.3338, 0.0039, 0.5793], ["C", 0.1668, 0.1698, 0.5798], ["C", 0.3325, 0.5, 0.5794], ["C", 0.4995, 0.8366, 0.5794], ["C", 0.4997, 0.3376, 0.5802], ["C", 0.6668, 0.6726, 0.5801], ["C", 0.8353, 0.005, 0.5807], ["C", 0.6669, 0.1728, 0.581], ["C", 0.834, 0.5049, 0.5794], ["C", 0.0017, 0.8379, 0.5798], ["C", 0.999, 0.3352, 0.5796], ["Si", 0.1666, 0.6675, 0.5388], ["Si", 0.3334, 0.0006, 0.5386], ["Si", 0.1665, 0.1672, 0.5389], ["Si", 0.3332, 0.4994, 0.5387], ["Si", 0.5001, 0.8338, 0.5387], ["Si", 0.4999, 0.334, 0.5392], ["Si", 0.6664, 0.6677, 0.539], ["Si", 0.8338, 0.001, 0.5393], ["Si", 0.6669, 0.1682, 0.5393], ["Si", 0.8331, 0.5004, 0.5387], ["Si", 0.0003, 0.8342, 0.5387], ["Si", 0.9996, 0.3331, 0.5388], ["C", 0.1667, 0.5, 0.5252], ["C", 0.3333, 0.8333, 0.5252], ["C", 0.1667, 1.0, 0.5252], ["C", 0.3333, 0.3333, 0.5252], ["C", 0.5, 0.6667, 0.5252], ["C", 0.5, 0.1667, 0.5252], ["C", 0.6667, 0.5, 0.5252], ["C", 0.8333, 0.8333, 0.5252], ["C", 0.6667, 1.0, 0.5252], ["C", 0.8333, 0.3333, 0.5252], ["C", 0.0, 0.6667, 0.5252], ["C", 0.0, 0.1667, 0.5252], ["Si", 0.1667, 0.5, 0.4842], ["Si", 0.3333, 0.8333, 0.4842], ["Si", 0.1667, 1.0, 0.4842], ["Si", 0.3333, 0.3333, 0.4842], ["Si", 0.5, 0.6667, 0.4842], ["Si", 0.5, 0.1667, 0.4842], ["Si", 0.6667, 0.5, 0.4842], ["Si", 0.8333, 0.8333, 0.4842], ["Si", 0.6667, 1.0, 0.4842], ["Si", 0.8333, 0.3333, 0.4842], ["Si", 0.0, 0.6667, 0.4842], ["Si", 0.0, 0.1667, 0.4842], ["C", 0.1667, 0.6667, 0.4705], ["C", 0.3333, 0.0, 0.4705], ["C", 0.1667, 0.1667, 0.4705], ["C", 0.3333, 0.5, 0.4705], ["C", 0.5, 0.8333, 0.4705], ["C", 0.5, 0.3333, 0.4705], ["C", 0.6667, 0.6667, 0.4705], ["C", 0.8333, 0.0, 0.4705], ["C", 0.6667, 0.1667, 0.4705], ["C", 0.8333, 0.5, 0.4705], ["C", 0.0, 0.8333, 0.4705], ["C", 0.0, 0.3333, 0.4705], ["Si", 0.1667, 0.6667, 0.4297], ["Si", 0.3333, 0.0, 0.4297], ["Si", 0.1667, 0.1667, 0.4297], ["Si", 0.3333, 0.5, 0.4297], ["Si", 0.5, 0.8333, 0.4297], ["Si", 0.5, 0.3333, 0.4297], ["Si", 0.6667, 0.6667, 0.4297], ["Si", 0.8333, 0.0, 0.4297], ["Si", 0.6667, 0.1667, 0.4297], ["Si", 0.8333, 0.5, 0.4297], ["Si", 0.0, 0.8333, 0.4297], ["Si", 0.0, 0.3333, 0.4297], ["C", 1.0, 0.5, 0.4162], ["C", 0.1667, 0.8333, 0.4162], ["C", 0.0, 0.0, 0.4162], ["C", 0.1667, 0.3333, 0.4162], ["C", 0.3333, 0.6667, 0.4162], ["C", 0.3333, 0.1667, 0.4162], ["C", 0.5, 0.5, 0.4162], ["C", 0.6667, 0.8333, 0.4162], ["C", 0.5, 1.0, 0.4162], ["C", 0.6667, 0.3333, 0.4162], ["C", 0.8333, 0.6667, 0.4162], ["C", 0.8333, 0.1667, 0.4162], ["Si", 1.0, 0.5, 0.3752], ["Si", 0.1667, 0.8333, 0.3752], ["Si", 0.0, 0.0, 0.3752], ["Si", 0.1667, 0.3333, 0.3752], ["Si", 0.3333, 0.6667, 0.3752], ["Si", 0.3333, 0.1667, 0.3752], ["Si", 0.5, 0.5, 0.3752], ["Si", 0.6667, 0.8333, 0.3752], ["Si", 0.5, 1.0, 0.3752], ["Si", 0.6667, 0.3333, 0.3752], ["Si", 0.8333, 0.6667, 0.3752], ["Si", 0.8333, 0.1667, 0.3752], ["C", 0.1667, 0.6667, 0.3615], ["C", 0.3333, 0.0, 0.3615], ["C", 0.1667, 0.1667, 0.3615], ["C", 0.3333, 0.5, 0.3615], ["C", 0.5, 0.8333, 0.3615], ["C", 0.5, 0.3333, 0.3615], ["C", 0.6667, 0.6667, 0.3615], ["C", 0.8333, 0.0, 0.3615], ["C", 0.6667, 0.1667, 0.3615], ["C", 0.8333, 0.5, 0.3615], ["C", 0.0, 0.8333, 0.3615], ["C", 0.0, 0.3333, 0.3615], ["H", 0.1667, 0.6667, 0.3384], ["H", 0.3333, 0.0, 0.3384], ["H", 0.1667, 0.1667, 0.3384], ["H", 0.3333, 0.5, 0.3384], ["H", 0.5, 0.8333, 0.3384], ["H", 0.5, 0.3333, 0.3384], ["H", 0.6667, 0.6667, 0.3384], ["H", 0.8333, 0.0, 0.3384], ["H", 0.6667, 0.1667, 0.3384], ["H", 0.8333, 0.5, 0.3384], ["H", 0.0, 0.8333, 0.3384], ["H", 0.0, 0.3333, 0.3384], ["Si", 0.9988, 0.4976, 0.0002], ["Si", 0.1618, 0.8295, 0.9986], ["Si", 0.9971, 0.0009, 0.999], ["Si", 0.1644, 0.3333, 0.0002], ["Si", 0.3341, 0.6698, 0.999], ["Si", 0.331, 0.1711, 0.0], ["Si", 0.4941, 0.5003, 0.0007], ["Si", 0.6661, 0.8352, 0.9996], ["Si", 0.4977, 0.0019, 0.9981], ["Si", 0.6624, 0.3345, 0.9992], ["Si", 0.8299, 0.6652, 0.0004], ["Si", 0.8315, 0.1686, 1.0], ["C", 0.166, 0.6665, 0.0132], ["C", 0.3303, 0.0, 0.0117], ["C", 0.1633, 0.1658, 0.0136], ["C", 0.3299, 0.5018, 0.0137], ["C", 0.4999, 0.8371, 0.013], ["C", 0.4981, 0.3354, 0.0141], ["C", 0.6643, 0.6671, 0.0132], ["C", 0.8318, 0.001, 0.0134], ["C", 0.6632, 0.1674, 0.0126], ["C", 0.8311, 0.4991, 0.0134], ["C", 0.9973, 0.8336, 0.0127], ["C", 0.9981, 0.3325, 0.0138], ["Si", 0.1668, 0.6667, 0.0541], ["Si", 0.3329, 0.9997, 0.0537], ["Si", 0.1659, 0.1663, 0.0544], ["Si", 0.3325, 0.5005, 0.0544], ["Si", 0.5001, 0.8345, 0.054], ["Si", 0.4998, 0.3337, 0.0546], ["Si", 0.6663, 0.6668, 0.0544], ["Si", 0.8332, 0.0002, 0.0543], ["Si", 0.6657, 0.1664, 0.054], ["Si", 0.8328, 0.4996, 0.0543], ["Si", 0.9997, 0.8336, 0.0541], ["Si", 0.9998, 0.3332, 0.0545], ["C", 0.1667, 0.5, 0.068], ["C", 0.3333, 0.8333, 0.068], ["C", 0.1667, 1.0, 0.068], ["C", 0.3333, 0.3333, 0.068], ["C", 0.5, 0.6667, 0.068], ["C", 0.5, 0.1667, 0.068], ["C", 0.6667, 0.5, 0.068], ["C", 0.8333, 0.8333, 0.068], ["C", 0.6667, 1.0, 0.068], ["C", 0.8333, 0.3333, 0.068], ["C", 0.0, 0.6667, 0.068], ["C", 0.0, 0.1667, 0.068], ["Si", 0.1667, 0.5, 0.109], ["Si", 0.3333, 0.8333, 0.109], ["Si", 0.1667, 1.0, 0.109], ["Si", 0.3333, 0.3333, 0.109], ["Si", 0.5, 0.6667, 0.109], ["Si", 0.5, 0.1667, 0.109], ["Si", 0.6667, 0.5, 0.109], ["Si", 0.8333, 0.8333, 0.109], ["Si", 0.6667, 1.0, 0.109], ["Si", 0.8333, 0.3333, 0.109], ["Si", 0.0, 0.6667, 0.109], ["Si", 0.0, 0.1667, 0.109], ["C", 0.1667, 0.6667, 0.1227], ["C", 0.3333, 0.0, 0.1227], ["C", 0.1667, 0.1667, 0.1227], ["C", 0.3333, 0.5, 0.1227], ["C", 0.5, 0.8333, 0.1227], ["C", 0.5, 0.3333, 0.1227], ["C", 0.6667, 0.6667, 0.1227], ["C", 0.8333, 0.0, 0.1227], ["C", 0.6667, 0.1667, 0.1227], ["C", 0.8333, 0.5, 0.1227], ["C", 0.0, 0.8333, 0.1227], ["C", 0.0, 0.3333, 0.1227], ["Si", 0.1667, 0.6667, 0.1635], ["Si", 0.3333, 0.0, 0.1635], ["Si", 0.1667, 0.1667, 0.1635], ["Si", 0.3333, 0.5, 0.1635], ["Si", 0.5, 0.8333, 0.1635], ["Si", 0.5, 0.3333, 0.1635], ["Si", 0.6667, 0.6667, 0.1635], ["Si", 0.8333, 0.0, 0.1635], ["Si", 0.6667, 0.1667, 0.1635], ["Si", 0.8333, 0.5, 0.1635], ["Si", 0.0, 0.8333, 0.1635], ["Si", 0.0, 0.3333, 0.1635], ["C", 1.0, 0.5, 0.177], ["C", 0.1667, 0.8333, 0.177], ["C", 0.0, 0.0, 0.177], ["C", 0.1667, 0.3333, 0.177], ["C", 0.3333, 0.6667, 0.177], ["C", 0.3333, 0.1667, 0.177], ["C", 0.5, 0.5, 0.177], ["C", 0.6667, 0.8333, 0.177], ["C", 0.5, 1.0, 0.177], ["C", 0.6667, 0.3333, 0.177], ["C", 0.8333, 0.6667, 0.177], ["C", 0.8333, 0.1667, 0.177], ["Si", 1.0, 0.5, 0.218], ["Si", 0.1667, 0.8333, 0.218], ["Si", 0.0, 0.0, 0.218], ["Si", 0.1667, 0.3333, 0.218], ["Si", 0.3333, 0.6667, 0.218], ["Si", 0.3333, 0.1667, 0.218], ["Si", 0.5, 0.5, 0.218], ["Si", 0.6667, 0.8333, 0.218], ["Si", 0.5, 1.0, 0.218], ["Si", 0.6667, 0.3333, 0.218], ["Si", 0.8333, 0.6667, 0.218], ["Si", 0.8333, 0.1667, 0.218], ["C", 0.1667, 0.6667, 0.2317], ["C", 0.3333, 0.0, 0.2317], ["C", 0.1667, 0.1667, 0.2317], ["C", 0.3333, 0.5, 0.2317], ["C", 0.5, 0.8333, 0.2317], ["C", 0.5, 0.3333, 0.2317], ["C", 0.6667, 0.6667, 0.2317], ["C", 0.8333, 0.0, 0.2317], ["C", 0.6667, 0.1667, 0.2317], ["C", 0.8333, 0.5, 0.2317], ["C", 0.0, 0.8333, 0.2317], ["C", 0.0, 0.3333, 0.2317], ["H", 0.1667, 0.6667, 0.2548], ["H", 0.3333, 0.0, 0.2548], ["H", 0.1667, 0.1667, 0.2548], ["H", 0.3333, 0.5, 0.2548], ["H", 0.5, 0.8333, 0.2548], ["H", 0.5, 0.3333, 0.2548], ["H", 0.6667, 0.6667, 0.2548], ["H", 0.8333, 0.0, 0.2548], ["H", 0.6667, 0.1667, 0.2548], ["H", 0.8333, 0.5, 0.2548], ["H", 0.0, 0.8333, 0.2548], ["H", 0.0, 0.3333, 0.2548], ["O", 0.5919, 0.8757, 0.8493], ["O", 0.5188, 0.9091, 0.798], ["O", 0.0569, 0.5283, 0.7943], ["O", 0.6484, 0.3301, 0.9637], ["O", 0.923, 0.9846, 0.8949], ["Hf", 0.9053, 0.3643, 0.7602], ["O", 0.4933, 0.0029, 0.6283], ["O", 0.9974, 0.492, 0.6275], ["O", 0.4391, 0.3235, 0.7364], ["O", 0.0549, 0.5806, 0.8982], ["O", 0.877, 0.4416, 0.6825], ["O", 0.3313, 0.6498, 0.6267], ["Hf", 0.9781, 0.8888, 0.8337], ["Hf", 0.0489, 0.7245, 0.7821], ["O", 0.5939, 0.179, 0.9015], ["Al", 0.0489, 0.9292, 0.7236], ["Hf", 0.5645, 0.765, 0.7765], ["O", 0.324, 0.1614, 0.6287], ["O", 0.995, 0.4964, 0.965], ["O", 0.8082, 0.1873, 0.6864], ["Hf", 0.9182, 0.0929, 0.7075], ["O", 0.4993, 0.3786, 0.9196], ["O", 0.0152, 0.9119, 0.7908], ["Hf", 0.2416, 0.5935, 0.8856], ["O", 0.7681, 0.9535, 0.7869], ["Hf", 0.3559, 0.9698, 0.6635], ["Hf", 0.9801, 0.3539, 0.6586], ["O", 0.287, 0.1322, 0.9136], ["O", 0.0351, 0.9873, 0.6863], ["Hf", 0.2838, 0.3234, 0.9322], ["O", 0.0599, 0.2407, 0.6807], ["O", 0.1414, 0.3953, 0.8537], ["O", 0.9879, 0.0049, 0.9632], ["O", 0.0856, 0.2731, 0.7945], ["O", 0.3539, 0.6897, 0.9638], ["Hf", 0.4966, 0.1959, 0.9351], ["O", 0.6072, 0.702, 0.91], ["O", 0.8693, 0.897, 0.7325], ["O", 0.1548, 0.8166, 0.6818], ["O", 0.8274, 0.1738, 0.6307], ["O", 0.314, 0.1214, 0.684], ["O", 0.1723, 0.853, 0.6292], ["Hf", 0.0108, 0.1917, 0.8669], ["Al", 0.7014, 0.2779, 0.6963], ["O", 0.9227, 0.6628, 0.8222], ["O", 0.8098, 0.7476, 0.8617], ["Al", 0.4187, 0.2989, 0.6997], ["O", 0.5536, 0.1046, 0.6806], ["O", 0.2335, 0.8418, 0.8024], ["O", 0.0689, 0.2288, 0.9109], ["O", 0.8247, 0.6537, 0.9641], ["O", 0.1405, 0.807, 0.9635], ["O", 0.5511, 0.0962, 0.8409], ["Hf", 0.0393, 0.6172, 0.702], ["O", 0.1079, 0.1037, 0.7389], ["Hf", 0.9907, 0.643, 0.9398], ["Hf", 0.7167, 0.0528, 0.8215], ["Hf", 0.9987, 0.8301, 0.656], ["O", 0.6029, 0.3755, 0.6883], ["Hf", 0.7103, 0.8556, 0.8805], ["O", 0.3382, 0.1891, 0.965], ["O", 0.5935, 0.3928, 0.7983], ["O", 0.5684, 0.629, 0.6809], ["O", 0.0102, 0.7956, 0.9107], ["O", 0.064, 0.7832, 0.7381], ["O", 0.5451, 0.7991, 0.7363], ["O", 0.4961, 0.0047, 0.9607], ["O", 0.1533, 0.3262, 0.6294], ["Hf", 0.6546, 0.0002, 0.659], ["Hf", 0.7803, 0.4409, 0.8141], ["O", 0.7694, 0.4166, 0.8578], ["Hf", 0.1925, 0.1885, 0.6583], ["Hf", 0.1198, 0.9856, 0.893], ["Hf", 0.1971, 0.4803, 0.8121], ["O", 0.7931, 0.264, 0.8002], ["O", 0.8379, 0.6807, 0.6283], ["Hf", 0.6206, 0.4318, 0.7565], ["O", 0.1685, 0.3297, 0.9651], ["O", 0.0161, 0.0034, 0.6302], ["Hf", 0.6745, 0.7496, 0.7152], ["O", 0.126, 0.0909, 0.8547], ["O", 0.7243, 0.3198, 0.7352], ["O", 0.4861, 0.5021, 0.9652], ["O", 0.3108, 0.4846, 0.9074], ["O", 0.8785, 0.0133, 0.8377], ["O", 0.797, 0.5491, 0.9121], ["O", 0.4401, 0.8245, 0.6725], ["Hf", 0.9864, 0.0825, 0.7737], ["O", 0.6669, 0.8372, 0.964], ["O", 0.3814, 0.7838, 0.9023], ["Hf", 0.9142, 0.6345, 0.8757], ["Hf", 0.6443, 0.5715, 0.9345], ["O", 0.664, 0.8623, 0.6291], ["Hf", 0.3705, 0.6049, 0.6646], ["Hf", 0.5062, 0.8381, 0.9375], ["O", 0.2815, 0.668, 0.8433], ["Hf", 0.3889, 0.8792, 0.8305], ["O", 0.9019, 0.1807, 0.7455], ["O", 0.1624, 0.5441, 0.6791], ["O", 0.3394, 0.3779, 0.6773], ["O", 0.0538, 0.5173, 0.736], ["O", 0.6999, 0.9801, 0.9143], ["O", 0.8541, 0.6806, 0.6844], ["Al", 0.6733, 0.222, 0.8683], ["O", 0.8453, 0.5276, 0.7716], ["O", 0.6714, 0.376, 0.6296], ["O", 0.8163, 0.184, 0.8607], ["O", 0.5116, 0.5209, 0.6294], ["Hf", 0.8954, 0.0772, 0.936], ["O", 0.3872, 0.5946, 0.7926], ["O", 0.8352, 0.1712, 0.9646], ["Hf", 0.6689, 0.527, 0.6567], ["O", 0.7452, 0.9253, 0.6875], ["O", 0.1045, 0.8423, 0.8605], ["O", 0.6447, 0.6327, 0.7538]]}, "structure_after_r2scan": {"lattice_angstrom": [[9.228, 5.328, 0.0], [-9.228, 5.328, 0.0], [0.0, 0.0, 46.197]], "sites_fractional": [["Si", 0.0012, 0.5004, 0.5934], ["Si", 0.1711, 0.8375, 0.5934], ["Si", 0.0036, 0.001, 0.5945], ["Si", 0.1667, 0.3338, 0.5937], ["Si", 0.3336, 0.6666, 0.5919], ["Si", 0.3353, 0.1692, 0.5927], ["Si", 0.5002, 0.504, 0.5935], ["Si", 0.6667, 0.8376, 0.5942], ["Si", 0.5001, 0.0011, 0.5929], ["Si", 0.6674, 0.3411, 0.5946], ["Si", 0.835, 0.6686, 0.5922], ["Si", 0.8344, 0.1689, 0.5942], ["C", 0.1671, 0.6689, 0.5799], ["C", 0.3355, 0.0025, 0.5794], ["C", 0.1668, 0.1676, 0.58], ["C", 0.3329, 0.4992, 0.5794], ["C", 0.5007, 0.8352, 0.5793], ["C", 0.5008, 0.3371, 0.5799], ["C", 0.668, 0.6703, 0.5802], ["C", 0.8363, 0.0025, 0.581], ["C", 0.6679, 0.1708, 0.5812], ["C", 0.8354, 0.5024, 0.5797], ["C", 0.0024, 0.8353, 0.5801], ["C", 0.0005, 0.3334, 0.5799], ["Si", 0.1664, 0.6671, 0.5389], ["Si", 0.3337, 0.0001, 0.5387], ["Si", 0.1662, 0.1668, 0.539], ["Si", 0.3331, 0.499, 0.5387], ["Si", 0.5002, 0.8337, 0.5387], ["Si", 0.5001, 0.3341, 0.539], ["Si", 0.6666, 0.6673, 0.539], ["Si", 0.8342, 0.0005, 0.5394], ["Si", 0.667, 0.1678, 0.5394], ["Si", 0.8336, 0.5001, 0.5388], ["Si", 0.0005, 0.8338, 0.5389], ["Si", 0.9999, 0.3329, 0.5389], ["C", 0.1667, 0.5, 0.5252], ["C", 0.3333, 0.8333, 0.5252], ["C", 0.1667, 1.0, 0.5252], ["C", 0.3333, 0.3333, 0.5252], ["C", 0.5, 0.6667, 0.5252], ["C", 0.5, 0.1667, 0.5252], ["C", 0.6667, 0.5, 0.5252], ["C", 0.8333, 0.8333, 0.5252], ["C", 0.6667, 1.0, 0.5252], ["C", 0.8333, 0.3333, 0.5252], ["C", 0.0, 0.6667, 0.5252], ["C", 0.0, 0.1667, 0.5252], ["Si", 0.1667, 0.5, 0.4842], ["Si", 0.3333, 0.8333, 0.4842], ["Si", 0.1667, 1.0, 0.4842], ["Si", 0.3333, 0.3333, 0.4842], ["Si", 0.5, 0.6667, 0.4842], ["Si", 0.5, 0.1667, 0.4842], ["Si", 0.6667, 0.5, 0.4842], ["Si", 0.8333, 0.8333, 0.4842], ["Si", 0.6667, 1.0, 0.4842], ["Si", 0.8333, 0.3333, 0.4842], ["Si", 0.0, 0.6667, 0.4842], ["Si", 0.0, 0.1667, 0.4842], ["C", 0.1667, 0.6667, 0.4705], ["C", 0.3333, 0.0, 0.4705], ["C", 0.1667, 0.1667, 0.4705], ["C", 0.3333, 0.5, 0.4705], ["C", 0.5, 0.8333, 0.4705], ["C", 0.5, 0.3333, 0.4705], ["C", 0.6667, 0.6667, 0.4705], ["C", 0.8333, 0.0, 0.4705], ["C", 0.6667, 0.1667, 0.4705], ["C", 0.8333, 0.5, 0.4705], ["C", 0.0, 0.8333, 0.4705], ["C", 0.0, 0.3333, 0.4705], ["Si", 0.1667, 0.6667, 0.4297], ["Si", 0.3333, 0.0, 0.4297], ["Si", 0.1667, 0.1667, 0.4297], ["Si", 0.3333, 0.5, 0.4297], ["Si", 0.5, 0.8333, 0.4297], ["Si", 0.5, 0.3333, 0.4297], ["Si", 0.6667, 0.6667, 0.4297], ["Si", 0.8333, 0.0, 0.4297], ["Si", 0.6667, 0.1667, 0.4297], ["Si", 0.8333, 0.5, 0.4297], ["Si", 0.0, 0.8333, 0.4297], ["Si", 0.0, 0.3333, 0.4297], ["C", 1.0, 0.5, 0.4162], ["C", 0.1667, 0.8333, 0.4162], ["C", 0.0, 0.0, 0.4162], ["C", 0.1667, 0.3333, 0.4162], ["C", 0.3333, 0.6667, 0.4162], ["C", 0.3333, 0.1667, 0.4162], ["C", 0.5, 0.5, 0.4162], ["C", 0.6667, 0.8333, 0.4162], ["C", 0.5, 1.0, 0.4162], ["C", 0.6667, 0.3333, 0.4162], ["C", 0.8333, 0.6667, 0.4162], ["C", 0.8333, 0.1667, 0.4162], ["Si", 1.0, 0.5, 0.3752], ["Si", 0.1667, 0.8333, 0.3752], ["Si", 0.0, 0.0, 0.3752], ["Si", 0.1667, 0.3333, 0.3752], ["Si", 0.3333, 0.6667, 0.3752], ["Si", 0.3333, 0.1667, 0.3752], ["Si", 0.5, 0.5, 0.3752], ["Si", 0.6667, 0.8333, 0.3752], ["Si", 0.5, 1.0, 0.3752], ["Si", 0.6667, 0.3333, 0.3752], ["Si", 0.8333, 0.6667, 0.3752], ["Si", 0.8333, 0.1667, 0.3752], ["C", 0.1667, 0.6667, 0.3615], ["C", 0.3333, 0.0, 0.3615], ["C", 0.1667, 0.1667, 0.3615], ["C", 0.3333, 0.5, 0.3615], ["C", 0.5, 0.8333, 0.3615], ["C", 0.5, 0.3333, 0.3615], ["C", 0.6667, 0.6667, 0.3615], ["C", 0.8333, 0.0, 0.3615], ["C", 0.6667, 0.1667, 0.3615], ["C", 0.8333, 0.5, 0.3615], ["C", 0.0, 0.8333, 0.3615], ["C", 0.0, 0.3333, 0.3615], ["H", 0.1667, 0.6667, 0.3384], ["H", 0.3333, 0.0, 0.3384], ["H", 0.1667, 0.1667, 0.3384], ["H", 0.3333, 0.5, 0.3384], ["H", 0.5, 0.8333, 0.3384], ["H", 0.5, 0.3333, 0.3384], ["H", 0.6667, 0.6667, 0.3384], ["H", 0.8333, 0.0, 0.3384], ["H", 0.6667, 0.1667, 0.3384], ["H", 0.8333, 0.5, 0.3384], ["H", 0.0, 0.8333, 0.3384], ["H", 0.0, 0.3333, 0.3384], ["Si", 0.998, 0.4957, 0.0004], ["Si", 0.1624, 0.8272, 0.9989], ["Si", 0.9977, 0.9961, 0.0002], ["Si", 0.1639, 0.3315, 0.0011], ["Si", 0.3328, 0.6651, 0.9999], ["Si", 0.3303, 0.1672, 0.9992], ["Si", 0.4937, 0.497, 0.0005], ["Si", 0.669, 0.8351, 0.0002], ["Si", 0.4982, 0.9984, 0.9985], ["Si", 0.6621, 0.3332, 0.9987], ["Si", 0.831, 0.6623, 0.0003], ["Si", 0.8347, 0.1663, 0.9992], ["C", 0.1659, 0.6642, 0.0134], ["C", 0.331, 0.9979, 0.0116], ["C", 0.1641, 0.1636, 0.0136], ["C", 0.3307, 0.4991, 0.0141], ["C", 0.5005, 0.8341, 0.013], ["C", 0.4972, 0.3321, 0.0137], ["C", 0.6647, 0.6651, 0.0127], ["C", 0.8334, 0.0, 0.0139], ["C", 0.6652, 0.1659, 0.0115], ["C", 0.8303, 0.4964, 0.0135], ["C", 0.9978, 0.8298, 0.0132], ["C", 0.9976, 0.3308, 0.0139], ["Si", 0.1666, 0.6662, 0.0542], ["Si", 0.3329, 0.9995, 0.0537], ["Si", 0.1663, 0.1659, 0.0544], ["Si", 0.3328, 0.4999, 0.0547], ["Si", 0.5002, 0.8339, 0.0542], ["Si", 0.4995, 0.3331, 0.0544], ["Si", 0.6664, 0.6663, 0.0542], ["Si", 0.8334, 0.0003, 0.0545], ["Si", 0.6663, 0.1665, 0.0537], ["Si", 0.8324, 0.499, 0.0543], ["Si", 0.9996, 0.8325, 0.0543], ["Si", 0.9993, 0.3327, 0.0546], ["C", 0.1667, 0.5, 0.068], ["C", 0.3333, 0.8333, 0.068], ["C", 0.1667, 1.0, 0.068], ["C", 0.3333, 0.3333, 0.068], ["C", 0.5, 0.6667, 0.068], ["C", 0.5, 0.1667, 0.068], ["C", 0.6667, 0.5, 0.068], ["C", 0.8333, 0.8333, 0.068], ["C", 0.6667, 1.0, 0.068], ["C", 0.8333, 0.3333, 0.068], ["C", 0.0, 0.6667, 0.068], ["C", 0.0, 0.1667, 0.068], ["Si", 0.1667, 0.5, 0.109], ["Si", 0.3333, 0.8333, 0.109], ["Si", 0.1667, 1.0, 0.109], ["Si", 0.3333, 0.3333, 0.109], ["Si", 0.5, 0.6667, 0.109], ["Si", 0.5, 0.1667, 0.109], ["Si", 0.6667, 0.5, 0.109], ["Si", 0.8333, 0.8333, 0.109], ["Si", 0.6667, 1.0, 0.109], ["Si", 0.8333, 0.3333, 0.109], ["Si", 0.0, 0.6667, 0.109], ["Si", 0.0, 0.1667, 0.109], ["C", 0.1667, 0.6667, 0.1227], ["C", 0.3333, 0.0, 0.1227], ["C", 0.1667, 0.1667, 0.1227], ["C", 0.3333, 0.5, 0.1227], ["C", 0.5, 0.8333, 0.1227], ["C", 0.5, 0.3333, 0.1227], ["C", 0.6667, 0.6667, 0.1227], ["C", 0.8333, 0.0, 0.1227], ["C", 0.6667, 0.1667, 0.1227], ["C", 0.8333, 0.5, 0.1227], ["C", 0.0, 0.8333, 0.1227], ["C", 0.0, 0.3333, 0.1227], ["Si", 0.1667, 0.6667, 0.1635], ["Si", 0.3333, 0.0, 0.1635], ["Si", 0.1667, 0.1667, 0.1635], ["Si", 0.3333, 0.5, 0.1635], ["Si", 0.5, 0.8333, 0.1635], ["Si", 0.5, 0.3333, 0.1635], ["Si", 0.6667, 0.6667, 0.1635], ["Si", 0.8333, 0.0, 0.1635], ["Si", 0.6667, 0.1667, 0.1635], ["Si", 0.8333, 0.5, 0.1635], ["Si", 0.0, 0.8333, 0.1635], ["Si", 0.0, 0.3333, 0.1635], ["C", 1.0, 0.5, 0.177], ["C", 0.1667, 0.8333, 0.177], ["C", 0.0, 0.0, 0.177], ["C", 0.1667, 0.3333, 0.177], ["C", 0.3333, 0.6667, 0.177], ["C", 0.3333, 0.1667, 0.177], ["C", 0.5, 0.5, 0.177], ["C", 0.6667, 0.8333, 0.177], ["C", 0.5, 1.0, 0.177], ["C", 0.6667, 0.3333, 0.177], ["C", 0.8333, 0.6667, 0.177], ["C", 0.8333, 0.1667, 0.177], ["Si", 1.0, 0.5, 0.218], ["Si", 0.1667, 0.8333, 0.218], ["Si", 0.0, 0.0, 0.218], ["Si", 0.1667, 0.3333, 0.218], ["Si", 0.3333, 0.6667, 0.218], ["Si", 0.3333, 0.1667, 0.218], ["Si", 0.5, 0.5, 0.218], ["Si", 0.6667, 0.8333, 0.218], ["Si", 0.5, 1.0, 0.218], ["Si", 0.6667, 0.3333, 0.218], ["Si", 0.8333, 0.6667, 0.218], ["Si", 0.8333, 0.1667, 0.218], ["C", 0.1667, 0.6667, 0.2317], ["C", 0.3333, 0.0, 0.2317], ["C", 0.1667, 0.1667, 0.2317], ["C", 0.3333, 0.5, 0.2317], ["C", 0.5, 0.8333, 0.2317], ["C", 0.5, 0.3333, 0.2317], ["C", 0.6667, 0.6667, 0.2317], ["C", 0.8333, 0.0, 0.2317], ["C", 0.6667, 0.1667, 0.2317], ["C", 0.8333, 0.5, 0.2317], ["C", 0.0, 0.8333, 0.2317], ["C", 0.0, 0.3333, 0.2317], ["H", 0.1667, 0.6667, 0.2548], ["H", 0.3333, 0.0, 0.2548], ["H", 0.1667, 0.1667, 0.2548], ["H", 0.3333, 0.5, 0.2548], ["H", 0.5, 0.8333, 0.2548], ["H", 0.5, 0.3333, 0.2548], ["H", 0.6667, 0.6667, 0.2548], ["H", 0.8333, 0.0, 0.2548], ["H", 0.6667, 0.1667, 0.2548], ["H", 0.8333, 0.5, 0.2548], ["H", 0.0, 0.8333, 0.2548], ["H", 0.0, 0.3333, 0.2548], ["O", 0.6155, 0.864, 0.8468], ["O", 0.54, 0.9015, 0.796], ["O", 0.0603, 0.5184, 0.7987], ["O", 0.6451, 0.3341, 0.9631], ["O", 0.9028, 0.9795, 0.8909], ["Hf", 0.9359, 0.3522, 0.7619], ["O", 0.4984, 0.9985, 0.6288], ["O", 0.9994, 0.4862, 0.6283], ["O", 0.462, 0.3019, 0.7365], ["O", 0.0706, 0.5935, 0.8986], ["O", 0.9058, 0.4441, 0.6858], ["O", 0.331, 0.6539, 0.6265], ["Hf", 0.9885, 0.8815, 0.8343], ["Hf", 0.0641, 0.7214, 0.7825], ["O", 0.6243, 0.1839, 0.9024], ["Al", 0.0693, 0.9229, 0.7242], ["Hf", 0.582, 0.7503, 0.7746], ["O", 0.3296, 0.1653, 0.6277], ["O", 0.993, 0.494, 0.9653], ["O", 0.8245, 0.184, 0.6858], ["Hf", 0.9309, 0.0828, 0.7071], ["O", 0.4831, 0.3464, 0.9186], ["O", 0.036, 0.9024, 0.7915], ["Hf", 0.2431, 0.5835, 0.8844], ["O", 0.7819, 0.9303, 0.7862], ["Hf", 0.3644, 0.9511, 0.6642], ["Hf", 0.9946, 0.347, 0.658], ["O", 0.312, 0.0459, 0.9128], ["O", 0.0509, 0.9797, 0.6869], ["Hf", 0.2887, 0.3231, 0.9358], ["O", 0.0737, 0.2331, 0.681], ["O", 0.152, 0.3841, 0.8533], ["O", 0.9859, 0.9877, 0.9647], ["O", 0.0948, 0.2849, 0.7887], ["O", 0.351, 0.6778, 0.9647], ["Hf", 0.4988, 0.1705, 0.9335], ["O", 0.6166, 0.6706, 0.9124], ["O", 0.8886, 0.8904, 0.7323], ["O", 0.1571, 0.7977, 0.6816], ["O", 0.8334, 0.1693, 0.6307], ["O", 0.3263, 0.1065, 0.6839], ["O", 0.1769, 0.8501, 0.6294], ["Hf", 0.0234, 0.1758, 0.8658], ["Al", 0.7199, 0.2711, 0.6973], ["O", 0.9324, 0.6587, 0.822], ["O", 0.8105, 0.7416, 0.8602], ["Al", 0.4367, 0.282, 0.6998], ["O", 0.5664, 0.0942, 0.6819], ["O", 0.251, 0.828, 0.8024], ["O", 0.1073, 0.1671, 0.913], ["O", 0.8264, 0.6465, 0.9641], ["O", 0.144, 0.8051, 0.9637], ["O", 0.5674, 0.0825, 0.841], ["Hf", 0.0786, 0.605, 0.7041], ["O", 0.1287, 0.0929, 0.741], ["Hf", 0.9982, 0.643, 0.9397], ["Hf", 0.737, 0.0448, 0.8194], ["Hf", 0.001, 0.8191, 0.6565], ["O", 0.6238, 0.3698, 0.6886], ["Hf", 0.6949, 0.8249, 0.8824], ["O", 0.3333, 0.1793, 0.9637], ["O", 0.6208, 0.3839, 0.7975], ["O", 0.5713, 0.6206, 0.6809], ["O", 0.9834, 0.787, 0.9116], ["O", 0.0855, 0.7763, 0.7383], ["O", 0.5652, 0.7863, 0.7351], ["O", 0.4978, 0.996, 0.9611], ["O", 0.1596, 0.3253, 0.63], ["Hf", 0.6665, 0.9961, 0.6591], ["Hf", 0.8092, 0.4368, 0.8135], ["O", 0.7866, 0.4065, 0.8571], ["Hf", 0.2056, 0.1794, 0.6588], ["Hf", 0.1257, 0.9792, 0.8966], ["Hf", 0.2114, 0.4761, 0.8119], ["O", 0.8094, 0.2505, 0.8], ["O", 0.838, 0.673, 0.6286], ["Hf", 0.6453, 0.4183, 0.7557], ["O", 0.1661, 0.3308, 0.9661], ["O", 0.0186, 0.995, 0.6309], ["Hf", 0.6983, 0.7373, 0.7135], ["O", 0.1399, 0.0762, 0.8569], ["O", 0.7488, 0.3077, 0.7359], ["O", 0.4837, 0.4932, 0.9648], ["O", 0.2868, 0.4632, 0.9086], ["O", 0.9351, 0.0495, 0.8284], ["O", 0.8029, 0.5251, 0.9121], ["O", 0.4502, 0.8156, 0.6728], ["Hf", 0.0013, 0.0732, 0.7743], ["O", 0.6784, 0.8498, 0.9642], ["O", 0.4057, 0.7642, 0.9004], ["Hf", 0.9122, 0.6271, 0.8759], ["Hf", 0.6456, 0.5296, 0.9353], ["O", 0.6643, 0.853, 0.6293], ["Hf", 0.3872, 0.5978, 0.6618], ["Hf", 0.5024, 0.8242, 0.939], ["O", 0.2998, 0.6602, 0.8429], ["Hf", 0.4133, 0.8703, 0.8288], ["O", 0.9107, 0.1611, 0.7454], ["O", 0.1857, 0.531, 0.6794], ["O", 0.3591, 0.363, 0.6775], ["O", 0.0906, 0.5092, 0.7392], ["O", 0.6868, 0.9545, 0.9149], ["O", 0.8393, 0.681, 0.6841], ["Al", 0.6906, 0.2115, 0.8679], ["O", 0.8705, 0.5195, 0.7704], ["O", 0.6687, 0.3709, 0.6293], ["O", 0.83, 0.1691, 0.86], ["O", 0.5061, 0.5199, 0.6295], ["Hf", 0.8791, 0.0391, 0.9375], ["O", 0.4, 0.5884, 0.7922], ["O", 0.8446, 0.1616, 0.9634], ["Hf", 0.6674, 0.52, 0.6564], ["O", 0.7568, 0.9191, 0.6874], ["O", 0.0977, 0.8265, 0.8629], ["O", 0.6637, 0.6181, 0.7521]]}, "definitions": "The barrier for holes is the channel's valence edge less the insulator's, and that for electrons is the insulator's conduction edge less the channel's. By our own rule, the glass's valence edge passes over one filled level for every 20 anions, which in oxides usually puts it 0.2 to 0.7 eV under the highest, and with nitrogen can put it further. Its conduction edge passes over up to as many empty levels that are spread over fewer than ten atoms.", "run_times": ["r²SCAN and HSE06 on the channel's crystal (8 atoms): 8 s on 16 vCPUs (Intel Xeon).", "melt, quench and vibrations of the glass with PET-MAD, 6 runs (103 atoms): 2,058 to 2,235 s each on 4 vCPUs (AMD EPYC).", "r²SCAN relaxation of the glass in the DFT code, 6 runs (103 atoms): 117 to 565 s each on 16 vCPUs (AMD EPYC, Intel Xeon).", "levels of the glass in the DFT code, once with HSE06 and twice with dielectric-dependent PBE0, 6 runs (103 atoms): 446 to 1,844 s each on 16 vCPUs (AMD EPYC, Intel Xeon).", "melt and quench of the insulator on the channel with PET-MAD, 10 runs (283 atoms): 1,104 to 4,761 s each on 16 vCPUs (AMD EPYC, Intel Xeon).", "r²SCAN relaxation of the stack in the DFT code, 10 runs (379 atoms): 245 to 524 s each on 16 vCPUs (AMD EPYC, Intel Xeon)."]}